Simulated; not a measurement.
{"material": "amorphous SiO₂/largely crystalline HfO₂ with an oxide layer of Ta, at 10.9×10¹⁴ cations/cm²", "family": "thinner and thicker dipole layers between amorphous silica and largely crystalline hafnia", "design": {"dopant": "Ta", "codopant": null, "share": 50, "cations": 12}, "added_cations_1e14_per_cm2": {"Ta": 10.88}, "method": "Learned potentials made this structure. NEP89 quenched the two films, and PET-MAD relaxed them, and then, with every mass set to 25 u, melted the middle of the stack at 5000 K, held it at 3200 K for 4.5 ps, cooled it to 1400 K in 9 ps and then to 100 K, and relaxed it. r²SCAN at 500 eV (PAW, Γ point, dipole correction) then relaxed it for up to 12 steps, towards 0.12 eV/Å. Atoms tagged 0 stayed where the potentials put them, and those tagged 2 moved as one body. The undoped stacks' and crystalline oxides' values were calculated beforehand in the DFT code, with the same PAW files. A threshold shift is the vacuum step of a blank, which is the same stack with a layer of HfO₂, less this stack's. The blank's layer has as many cations as this one. What HSE06 adds to the blank is taken from a blank with eight. No cell was tested for whether bonds still join the silica to the hafnia.", "check_against_measurements": "At this dose the method failed its check. With La, Al and Y, mean shifts from the blank were 0.37 V off, where predicting no shift gives 0.29, though the three came out in the measured order. From the stack with no layer, which wasn't the check's zero, they were 0.20 V off. The measured values were interpolated or scaled from other doses, and the other elements and quantities are unchecked at this one. Measured with Ta alone, in other stacks: about +0.1 V from a cap of unknown dose (Sato et al., VLSI Symposium 2008).", "limits": "There is no silicon channel, gate metal or fixed charge, and the layer was put at the interface by hand. The potentials have no explicit long-range electrostatics. PET-MAD's energies favour large dipoles more than r²SCAN's do, so it probably exaggerates differences between layers. The slab's free faces can set its gap. The melt's height is fixed by an assumed volume for each oxide, which the added thickness mostly repeats.", "note": "This is one small glass. Its step scatters from glass to glass by 0.6 to 1.2 V, depending on the layer, so only the mean of many is a prediction. A state's shares are as the DFT code divides it among the atoms, and another division would give other shares.", "zero_of_the_shifts": "The blank only adds HfO₂ to HfO₂, which should shift nothing, yet its vacuum step lies 0.41 ± 0.05 V from that of the stack with no layer, for an unknown cause. So the zero of these shifts is unsure by about that much, and those from the blank were mostly more negative than the measured ones. This layer's mean shift is negative from the blank and positive from the stack with no layer, so the calculation doesn't show which way it moves a threshold.", "threshold_shift_of_all_cells_V": {"mean": -0.365, "standard_error": 0.061, "cells": 128, "mean_from_the_stack_with_no_layer": 0.045}, "r2SCAN": {"vacuum_step_hafnia_less_silica_eV": -1.143, "slab_gap_eV": 3.233, "highest_filled_state_shares": {"O": 0.94, "Si": 0.0, "Hf": 0.06, "Ta": 0.0}, "lowest_empty_state_shares": {"O": 0.34, "Si": 0.0, "Hf": 0.06, "Ta": 0.59}, "threshold_shift_V": -0.849, "largest_force_left_eV_per_angstrom": 0.089, "dopants": {"Ta": {"effective_coordination_number": 5.12, "oxygen_bond_angstrom": 1.954, "share_of_its_oxygens_on_Si": 0.23, "share_of_its_oxygens_on_Hf": 0.45}}, "Si_O_Si_bridges": 42, "oxygens_on_one_Si": 12, "O_O_bonds": 0}, "structure_from_the_learned_potentials": {"cell_angstrom": [10.5, 10.5, 32.0], "elements": "O O Si O Si Si Si O O O O Si O O O O O O O Si O Si O Si O Si Si O O Si O Si O O O O O Si O O Si O Si Si O O Si O O O O Si Si O O O Si O Si O O O O O O O O Si O Si Si O Hf O O Hf O Hf O O Hf O Hf O O O O O Hf Hf O O Hf O O O O Hf O O Hf O O O O O O O Hf Hf O O O O Hf O Hf O Hf Hf O O Hf Hf Hf O O Hf O O Hf O Hf O O O O Hf O Hf O O O O O Ta Ta Ta O O O Ta Ta Ta O O O Ta O O O O O O O O Ta Ta O O O Ta Ta O O O O O O O O O O Ta O O", "tags": "011100011011011010010101011011011011110001000101111110110001100010011101221111111222212112211211212112111122122121222221122211212222211122112121111111111111111111111111111111111111111111", "positions_angstrom": [[1.367, 3.552, 9.23], [9.51, 5.413, 13.145], [6.763, 5.045, 9.802], [5.145, 3.671, 19.14], [2.68, 0.043, 7.435], [1.785, 3.06, 7.734], [7.221, 2.867, 6.119], [4.115, 9.618, 12.952], [4.99, 8.275, 15.547], [1.906, 1.447, 7.667], [6.386, 10.11, 11.621], [3.601, 8.14, 12.52], [5.672, 4.278, 8.822], [8.729, 2.011, 15.639], [4.539, 6.886, 12.827], [3.459, 10.0, 8.781], [0.821, 1.21, 10.487], [0.466, 3.497, 6.809], [2.461, 7.602, 8.761], [0.747, 2.841, 10.553], [6.526, 1.433, 5.718], [5.035, 7.057, 16.627], [8.234, 2.994, 7.471], [7.562, 0.039, 10.582], [9.153, 5.465, 6.741], [5.633, 5.795, 12.388], [8.266, 2.847, 11.321], [6.089, 9.77, 6.952], [7.531, 1.642, 10.519], [5.425, 0.076, 12.844], [8.081, 5.749, 9.06], [0.175, 10.252, 10.719], [9.692, 3.191, 10.663], [5.876, 3.805, 6.332], [8.408, 2.544, 12.923], [0.852, 9.594, 12.056], [5.906, 6.041, 10.784], [1.57, 3.635, 13.422], [10.291, 7.312, 8.054], [7.688, 7.738, 7.529], [4.943, 3.433, 7.643], [2.157, 8.072, 19.524], [8.811, 6.591, 7.862], [9.366, 3.856, 6.589], [3.839, 0.305, 6.287], [3.552, 8.295, 10.903], [5.399, 0.698, 6.684], [2.996, 2.984, 13.916], [10.248, 6.614, 21.084], [6.898, 6.154, 13.322], [2.298, 7.765, 13.467], [1.552, 6.66, 14.482], [5.441, 9.846, 15.591], [5.242, 8.067, 8.742], [7.336, 4.092, 10.971], [1.644, 5.204, 13.801], [3.756, 8.474, 9.313], [8.5, 3.417, 5.199], [6.584, 8.789, 8.119], [4.999, 1.644, 12.769], [1.875, 6.501, 16.042], [1.533, 9.385, 7.139], [3.312, 3.668, 7.432], [7.314, 9.8, 9.168], [5.394, 3.03, 15.022], [0.505, 9.265, 9.531], [5.182, 1.82, 7.874], [9.38, 2.035, 14.147], [0.11, 7.45, 14.52], [4.596, 3.004, 13.575], [1.046, 8.33, 8.317], [9.09, 10.215, 11.014], [8.461, 9.689, 25.266], [4.963, 0.625, 26.793], [8.523, 5.05, 19.432], [8.005, 0.837, 17.179], [3.23, 9.529, 21.292], [5.013, 5.533, 21.461], [8.552, 6.921, 23.003], [9.617, 9.158, 20.917], [10.292, 2.608, 22.647], [10.208, 5.557, 24.985], [1.456, 4.438, 25.27], [3.211, 0.301, 24.982], [3.209, 5.549, 24.975], [8.447, 6.428, 15.932], [10.211, 0.306, 24.974], [6.902, 6.683, 21.11], [1.405, 5.418, 21.34], [6.711, 7.025, 26.367], [1.459, 0.623, 26.795], [1.434, 2.983, 19.054], [5.079, 0.054, 21.408], [1.456, 3.065, 26.744], [3.202, 6.379, 21.431], [1.014, 1.817, 16.604], [4.956, 3.067, 26.748], [8.625, 5.44, 21.536], [3.208, 3.023, 24.788], [3.69, 1.3, 20.397], [6.704, 2.761, 22.7], [8.458, 5.877, 26.801], [2.287, 9.251, 17.387], [1.761, 5.534, 19.134], [1.59, 4.183, 23.084], [1.539, 1.643, 22.661], [10.209, 8.28, 24.788], [6.71, 8.278, 24.784], [6.818, 8.007, 22.75], [10.21, 7.027, 26.372], [4.96, 5.876, 26.79], [5.06, 6.954, 22.88], [10.211, 3.03, 24.787], [6.821, 4.082, 21.118], [3.211, 7.022, 26.363], [3.21, 8.274, 24.779], [10.211, 1.773, 26.368], [6.712, 0.306, 24.976], [6.711, 1.771, 26.372], [3.135, 2.723, 22.694], [8.384, 4.166, 23.148], [8.461, 0.624, 26.794], [1.46, 9.688, 25.266], [3.21, 1.772, 26.372], [10.268, 8.102, 22.635], [4.98, 4.172, 23.068], [8.459, 8.319, 26.74], [3.061, 8.022, 22.716], [4.959, 8.317, 26.737], [8.462, 3.065, 26.742], [4.959, 4.434, 25.269], [6.711, 5.553, 24.978], [8.46, 4.44, 25.272], [5.021, 6.572, 19.669], [4.056, 0.257, 15.693], [1.371, 6.839, 22.893], [1.462, 8.317, 26.738], [4.961, 9.688, 25.266], [5.074, 9.462, 23.116], [7.224, 3.451, 19.17], [1.462, 5.876, 26.796], [10.237, 4.072, 21.29], [6.705, 3.027, 24.791], [1.402, 9.287, 23.173], [0.302, 2.852, 14.088], [9.732, 9.186, 18.867], [0.009, 9.306, 13.689], [3.396, 2.78, 19.184], [6.71, 9.227, 21.066], [6.328, 7.401, 17.563], [7.095, 4.702, 17.541], [8.454, 0.252, 21.378], [5.401, 3.769, 16.748], [2.711, 9.887, 19.414], [6.514, 10.14, 16.741], [8.26, 10.442, 19.227], [6.492, 2.263, 17.548], [2.298, 0.288, 16.369], [3.177, 3.822, 20.906], [10.382, 7.403, 17.977], [5.028, 4.312, 12.726], [6.205, 10.304, 14.236], [6.796, 1.374, 20.951], [8.428, 9.528, 23.065], [9.642, 0.454, 13.819], [0.836, 10.24, 19.316], [1.918, 6.928, 17.98], [8.7, 6.127, 17.76], [5.132, 5.548, 16.039], [3.032, 0.994, 18.162], [1.305, 9.999, 14.981], [6.174, 7.935, 19.435], [0.126, 2.997, 17.762], [8.381, 1.592, 22.935], [9.548, 9.984, 17.164], [4.857, 9.38, 19.334], [8.832, 8.452, 13.274], [10.118, 4.734, 17.299], [3.638, 3.344, 17.253], [3.764, 7.071, 17.59], [8.218, 7.722, 18.946], [8.989, 2.379, 18.447], [1.549, 3.418, 11.82], [8.614, 6.644, 13.975], [4.926, 1.623, 22.737], [9.862, 1.35, 21.035]]}, "structure_after_r2SCAN": {"cell_angstrom": [10.5, 10.5, 32.0], "elements": "O O Si O Si Si Si O O O O Si O O O O O O O Si O Si O Si O Si Si O O Si O Si O O O O O Si O O Si O Si Si O O Si O O O O Si Si O O O Si O Si O O O O O O O O Si O Si Si O Hf O O Hf O Hf O O Hf O Hf O O O O O Hf Hf O O Hf O O O O Hf O O Hf O O O O O O O Hf Hf O O O O Hf O Hf O Hf Hf O O Hf Hf Hf O O Hf O O Hf O Hf O O O O Hf O Hf O O O O O Ta Ta Ta O O O Ta Ta Ta O O O Ta O O O O O O O O Ta Ta O O O Ta Ta O O O O O O O O O O Ta O O", "tags": "011100011011011010010101011011011011110001000101111110110001100010011101221111111222212112211211212112111122122121222221122211212222211122112121111111111111111111111111111111111111111111", "positions_angstrom": [[1.367, 3.552, 9.23], [9.761, 5.528, 12.994], [6.778, 5.035, 9.797], [5.483, 3.708, 19.008], [2.68, 0.043, 7.435], [1.785, 3.06, 7.734], [7.221, 2.867, 6.119], [4.228, 9.757, 12.904], [5.327, 8.382, 15.455], [1.906, 1.447, 7.667], [6.425, 10.2, 11.53], [3.778, 8.251, 12.502], [5.672, 4.278, 8.822], [9.034, 2.161, 15.628], [4.801, 7.077, 12.839], [3.459, 10.0, 8.781], [0.811, 1.24, 10.502], [0.466, 3.497, 6.809], [2.461, 7.602, 8.761], [0.819, 2.872, 10.586], [6.526, 1.433, 5.718], [5.396, 7.153, 16.518], [8.234, 2.994, 7.471], [7.644, 0.07, 10.54], [9.153, 5.465, 6.741], [5.784, 5.892, 12.39], [8.361, 2.892, 11.329], [6.089, 9.77, 6.952], [7.725, 1.672, 10.466], [5.548, 0.197, 12.785], [8.081, 5.749, 9.06], [0.212, 10.258, 10.723], [9.797, 3.319, 10.758], [5.876, 3.805, 6.332], [8.508, 2.581, 12.931], [0.965, 9.627, 12.03], [5.967, 6.068, 10.768], [1.766, 3.706, 13.37], [10.291, 7.312, 8.054], [7.688, 7.738, 7.529], [4.943, 3.433, 7.643], [2.487, 8.218, 19.401], [8.811, 6.591, 7.862], [9.366, 3.856, 6.589], [3.839, 0.305, 6.287], [3.608, 8.327, 10.9], [5.399, 0.698, 6.684], [3.161, 3.03, 13.918], [10.64, 6.798, 20.954], [7.119, 6.178, 13.246], [2.484, 7.84, 13.413], [1.774, 6.73, 14.422], [5.758, 9.956, 15.49], [5.242, 8.067, 8.742], [7.356, 4.078, 10.964], [1.861, 5.277, 13.729], [3.756, 8.474, 9.313], [8.5, 3.417, 5.199], [6.584, 8.789, 8.119], [5.158, 1.772, 12.718], [2.186, 6.602, 15.956], [1.533, 9.385, 7.139], [3.312, 3.668, 7.432], [7.314, 9.8, 9.168], [5.61, 3.099, 14.978], [0.505, 9.265, 9.531], [5.182, 1.82, 7.874], [9.571, 2.126, 14.101], [0.324, 7.499, 14.491], [4.76, 3.1, 13.574], [1.046, 8.33, 8.317], [9.133, 10.167, 11.024], [8.866, 9.895, 25.136], [5.368, 0.831, 26.664], [8.88, 5.208, 19.324], [8.323, 0.942, 17.134], [3.675, 9.619, 21.132], [5.437, 5.751, 21.382], [8.952, 7.126, 22.878], [10.007, 9.336, 20.776], [10.671, 2.793, 22.532], [10.613, 5.763, 24.855], [1.862, 4.644, 25.14], [3.616, 0.507, 24.852], [3.614, 5.755, 24.846], [8.713, 6.482, 15.819], [10.616, 0.512, 24.844], [7.301, 6.889, 21.001], [1.792, 5.59, 21.22], [7.116, 7.231, 26.237], [1.864, 0.829, 26.665], [1.713, 3.102, 18.897], [5.451, 0.248, 21.267], [1.861, 3.271, 26.615], [3.603, 6.526, 21.339], [1.34, 1.935, 16.459], [5.361, 3.273, 26.618], [9.018, 5.642, 21.414], [3.614, 3.229, 24.658], [3.984, 1.395, 20.245], [7.087, 2.956, 22.571], [8.863, 6.083, 26.671], [2.68, 9.384, 17.264], [2.141, 5.648, 19.037], [1.986, 4.375, 22.963], [1.913, 1.826, 22.586], [10.614, 8.486, 24.658], [7.115, 8.484, 24.654], [7.224, 8.232, 22.618], [10.616, 7.233, 26.243], [5.365, 6.082, 26.66], [5.467, 7.176, 22.774], [10.616, 3.236, 24.657], [7.168, 4.281, 20.993], [3.616, 7.228, 26.233], [3.615, 8.48, 24.65], [10.616, 1.979, 26.238], [7.117, 0.512, 24.847], [7.116, 1.977, 26.242], [3.499, 2.906, 22.587], [8.768, 4.361, 23.012], [8.866, 0.83, 26.664], [1.865, 9.894, 25.136], [3.615, 1.978, 26.243], [10.67, 8.296, 22.501], [5.372, 4.369, 22.952], [8.864, 8.525, 26.61], [3.445, 8.183, 22.598], [5.364, 8.523, 26.608], [8.867, 3.271, 26.612], [5.364, 4.64, 25.14], [7.116, 5.759, 24.848], [8.865, 4.646, 25.142], [5.411, 6.71, 19.557], [4.384, 0.374, 15.57], [1.754, 7.021, 22.766], [1.867, 8.523, 26.609], [5.366, 9.894, 25.136], [5.501, 9.695, 22.987], [7.569, 3.582, 19.074], [1.867, 6.082, 26.666], [10.625, 4.256, 21.178], [7.11, 3.233, 24.661], [1.807, 9.475, 23.026], [0.457, 2.981, 13.998], [10.137, 9.311, 18.732], [0.21, 9.381, 13.704], [3.68, 2.926, 19.052], [7.066, 9.418, 20.912], [6.699, 7.496, 17.445], [7.407, 4.836, 17.476], [8.86, 0.448, 21.238], [5.703, 3.889, 16.689], [3.09, 10.044, 19.27], [6.857, 10.253, 16.612], [8.647, 10.585, 19.113], [6.841, 2.386, 17.436], [2.623, 0.416, 16.235], [3.498, 3.939, 20.768], [10.737, 7.535, 17.878], [5.111, 4.45, 12.759], [6.443, 10.4, 14.095], [7.203, 1.583, 20.794], [8.826, 9.739, 22.922], [9.868, 0.55, 13.8], [1.225, 10.42, 19.172], [2.283, 7.047, 17.887], [9.011, 6.258, 17.657], [5.493, 5.654, 15.916], [3.384, 1.158, 17.997], [1.586, 10.071, 14.907], [6.539, 8.097, 19.303], [0.423, 3.13, 17.591], [8.759, 1.786, 22.802], [9.901, 10.102, 17.035], [5.23, 9.521, 19.124], [9.009, 8.545, 13.305], [10.44, 4.891, 17.173], [3.903, 3.595, 17.169], [4.123, 7.156, 17.481], [8.58, 7.896, 18.808], [9.318, 2.526, 18.361], [1.752, 3.425, 11.775], [8.838, 6.703, 13.883], [5.305, 1.833, 22.554], [10.284, 1.521, 20.916]]}, "run_times": ["melt and quench of 2 cells with the learned potential PET-MAD, 64 runs (186 atoms): 2,757 to 5,511 s each on 4 vCPUs (AMD EPYC, Intel Xeon).", "r²SCAN relaxation, 128 runs (186 atoms): 140 to 1,916 s each on 16 vCPUs (AMD EPYC, Intel Xeon).", "HSE06 single point, 4 runs (186 atoms): 699 to 1,373 s each on 16 vCPUs (AMD EPYC, Intel Xeon)."]}